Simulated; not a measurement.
{"formula": "Bi2S6O21", "space_group": "P-1", "property": "point defect", "of": {"defect": "interstitial Cu"}, "method": {"name": "r²SCAN+rVV10 supercell at one k-point, searched from several starting structures in PBEsol, corrected for its size, and set against HSE06's band edges", "program": "VASP 6.6.1, with our DFT code for the band edges and the permittivity, and pydefect 0.10.1 for the correction"}, "notes": ["Charges from +3 to −3 were calculated, in a supercell of 116 atoms whose images lie 11.7 Å apart. There, at one mean-value k-point, away from Γ, VASP relaxed 17 defect structures with PBEsol, and then, with r²SCAN+rVV10, the best at each charge that the defect held. A relaxation stops, often at its first step in the second functional, once it is predicted to gain under 4 meV more in the first or 8 meV in the second, and that gain is counted. One that runs out of steps may have up to 50 meV left. The size correction (after Kumagai and Oba) uses a static permittivity of 10.0 to 16.1 by axis.", "The remaining notes are on the crystal's structure and ground state.", "A crystal with this formula and space group has been made, but this one began from another, predicted structure, and needn't have the same arrangement of atoms.", "Without spin–orbit coupling, a wide gap in r²SCAN+rVV10 of an oxide of Bi is typically within about 10% of the measured edge of absorption.", "With spin–orbit coupling a gap in r²SCAN+rVV10 is usually too narrow, so it needn't be nearer the real one than the gap without."], "caution": "Some of these results are doubtful; see the notes after them.", "values": {"host_band_gap_eV": 6.02, "stable_charges": [3, 2, 1, -1], "further_charges_may_be_stable": true, "transition_levels": [{"charges": "+3/+2", "above_valence_band_eV": 0.08, "below_conduction_band_eV": 5.94}, {"charges": "+2/+1", "above_valence_band_eV": 2.53, "below_conduction_band_eV": 3.49}, {"charges": "+1/-1", "above_valence_band_eV": 3.5, "below_conduction_band_eV": 2.52}], "formation_energy_with_fermi_level_at_valence_band_top_eV": {"+3": -3.92, "+2": -3.84, "+1": -1.31, "0": 2.65, "-1": 5.68}, "formation_energy_with_fermi_level_in_mid_gap_eV": 1.7, "growth_for_these_energies": {"favours_the_defect": "most", "chemical_potentials_from_elements_at_0_K_eV": {"Cu": -0.88}, "in_equilibrium_with": ["elemental S", "solid Bi₂(SO₄)₃ from the Materials Project", "solid CuSO₄ from the Materials Project"]}, "unpaired_electrons": {"+3": 0, "+2": 1, "+1": 0, "-1": 0}, "capture_of_a_carrier": {"charge_before": -1, "captures": "hole", "zero_phonon_line_eV": 3.03, "relaxation_energy_eV": 1.23, "mean_phonon_energy_meV": 55, "huang_rhys_factor": null, "classical_barrier_to_nonradiative_capture_eV": 0.66, "emission_peak_if_radiative_eV": 1.8, "emission_width_at_300_K_eV": 0.69}}, "structure": {"cell": {"a": 6.54, "b": 10.185, "c": 11.474, "alpha": 91.13, "beta": 97.35, "gamma": 94.39}, "sites": [["Bi", "2i", 0.0906, 0.0944, 0.2668], ["Bi", "2i", 0.3416, 0.4136, 0.7239], ["S", "2i", 0.0838, 0.8098, 0.4493], ["S", "2i", 0.1296, 0.446, 0.2349], ["S", "2i", 0.1658, 0.1698, 0.9296], ["S", "2i", 0.2218, 0.6736, 0.9089], ["S", "2i", 0.4247, 0.0672, 0.7746], ["S", "2i", 0.4673, 0.702, 0.5419], ["O", "2i", 0.0169, 0.5118, 0.6894], ["O", "2i", -0.0118, 0.0975, 0.8615], ["O", "2i", 0.0052, 0.4216, 0.1068], ["O", "2i", 0.029, 0.7978, 0.5672], ["O", "2i", 0.0706, 0.2474, 0.6423], ["O", "2i", 0.166, 0.9414, 0.4234], ["O", "2i", 0.1878, 0.7776, 0.8245], ["O", "2i", 0.1698, 0.165, 0.0545], ["O", "2i", 0.2127, 0.3225, 0.2698], ["O", "2i", 0.2107, 0.302, 0.8885], ["O", "2i", 0.2477, 0.7121, 0.0296], ["O", "2i", 0.2681, 0.7153, 0.4406], ["O", "2i", 0.2396, 0.0076, 0.7032], ["O", "2i", 0.2905, 0.5474, 0.2191], ["O", "2i", 0.3686, 0.5831, 0.8756], ["O", "2i", 0.381, 0.6272, 0.6325], ["O", "2i", 0.4115, 0.0191, 0.2044], ["O", "2i", 0.364, 0.0869, 0.9072], ["O", "2i", 0.4058, 0.3741, 0.5253], ["O", "2i", 0.4472, 0.1668, 0.4233], ["O", "2i", 0.5107, 0.803, 0.2637]], "relaxed_in": "r²SCAN+rVV10", "starting_structure": "a calculated one from the Alexandria database"}, "ground_state": {"method": "r²SCAN+rVV10", "program": "our DFT code", "energy_above_hull_meV_per_atom": 0, "magnetic_order": "none"}, "notes_on_the_results": {"notes": ["Aligned by the mean electrostatic potential, HSE06's valence-band top lies 0.75 eV below r²SCAN+rVV10's, and its conduction-band bottom 0.34 eV above r²SCAN+rVV10's, whose gap is 4.92 eV with the supercell's settings. These values leave out spin–orbit coupling, which narrows the ground state's gap by 1.12 eV. Unless it is said below, a deep level stays put while those edges move, so its depth changes by that edge's shift.", "The level (+1/−1) takes more than one electron at once (negative U), and there the charge 0 lies 0.46 eV higher.", "At a charge of +1, it has 4 O at 2.01 to 2.11 Å. At a charge of +2, with one unpaired electron and 72% of the atoms' spin on one Cu, it has 5 O at 1.96 to 2.30 Å. At a charge of +3, it has 4 O at 1.88 to 1.93 Å, and one O atom has moved 0.8 Å towards it. At a charge of −1, it has 2 O at 1.83 to 1.87 Å, and one S atom has moved 1.1 Å off its site. At a charge of −3, it has 2 O at 1.87 Å, and 2 S atoms have moved 1.1 to 1.2 Å off their sites.", "From its element at 0 K, whatever else that would form, it costs 0.88 eV less.", "At a charge of −1 the defect can capture a hole from the valence-band top, which frees 3.03 eV. The atoms then move, by 7.1 amu^½ Å in mass-weighted distance, and give 1.23 eV to phonons, so the emission peaks at 1.80 eV. Of that relaxation, 0.40 eV is the correction for the cell's size, mostly for the ions' polarisation beyond it. The motion and its forces are only those within the cell. By the forces that set off that motion, the phonons' mean energy is 55 meV, and so the Huang–Rhys factor is 22. That makes the band 0.61 eV wide at half its height in the cold, and 0.69 eV at 300 K. The two states' parabolas cross 0.66 eV up, which is the classical barrier to capture without light. Any error in HSE06's gap passes into these energies. This capture is at the level (0/−1), 3.03 eV above the valence-band top and 2.99 eV below the conduction-band bottom. That isn't among the levels above, since the state at a charge of 0 misses being stable by 0.46 eV where it comes nearest. In that state, with one unpaired electron and 93% of the atoms' spin on one Cu, three O and one S, it has 3 O at 1.92 to 2.05 Å, and one S atom has moved 1.0 Å off its site. Stiff modes rule the phonons' mean energy, and far softer ones the atoms' motion, so that Huang–Rhys factor can't be trusted. The hole is taken from its band's edge, though by this method it first traps itself in this crystal, by 1.32 eV, which would lower the zero-phonon line by as much. In our tests in GaN, this method's emission peaks were 0.15 to 0.9 eV too low.", "At a charge of +3 at least one starting structure didn't settle, or rearranged the whole cell, and is left out. Where Cu has a partly filled d or f shell, its levels are less sure, since r²SCAN misplaces such a shell. That near the valence-band top, and at so high a charge, (+3/+2) may not lie in the gap at all, given the error of the correction for the cell's size.", "At a charge of −3, but for the move of the conduction-band bottom to HSE06's, electrons are bound hardly more deeply than in the perfect crystal, if at all, and may lie on the host. So that charge isn't counted. Whether a charge more negative than −1 is stable isn't known, since that turns on an energy that this method can't give.", "These numbers aren't settled, and are only for information. With the Fermi level at the valence-band top, the formation energy came out at 10.04 eV at a charge of −2 and 13.58 eV at −3. Counted from the valence-band top, the runs put the level (−1/−3) at 3.95 eV.", "O₂ is taken as no richer than at 1000 K and 1 bar, and all else is at 0 K. With the Fermi level less than 1.92 eV above the valence-band top, or less than 0.34 eV below the conduction-band bottom, its energy is below zero, so it would form until it had pushed the Fermi level back.", "The level (+3/+2) lies inside r²SCAN's own valence band, and would leave the gap if it moved with that edge to HSE06's. By this method, the last hole at a charge of +3 is bound hardly more deeply, if at all, than one that traps itself in the perfect crystal, which gains 1.32 eV with its self-interaction avoided. So it may belong or pass to the host, and that charge may not be stable. Each charge's spin was chosen at a k-point that splits degenerate levels, and in PBEsol unless another came close there, so a higher one may be the true one. Only its likeliest places were calculated, so a lower one may have been missed. Only the nearest neighbours are listed, so longer bonds may be left out. In such a compound of Bi, HSE06's gap may be too wide as well as too narrow, and the levels' depths err with it. The edges' error also passes into the formation energies of charged states, and of those with a shallow or localised carrier.", "The remaining notes are on the crystal's structure and ground state.", "The crystal's relaxation moved far from the starting structure.", "The crystal's strongest bonds, judged by their lengths, formed layers before its relaxation, and now form a three-dimensional network.", "The ground state's band edges weren't searched for again with spin–orbit coupling, so its gap with that may be too wide."], "on_the_method": {"known_error": "This sort of defect wasn't checked systematically, but donors' levels deeper than 0.1 eV were 0.4 eV from measured ones on average, and anion vacancies' 0.6 eV; formation energies were 0.5 eV off for Schottky and Frenkel pairs, nearly all in halides, and a like calculation of neutral oxygen vacancies was 0.8 eV off."}}, "run_times": {"this_property": ["Our DFT code, r²SCAN single point, 2 runs (58 atoms): 14 s (16 k-points) and 39 s (60 k-points) on 16 vCPUs (AMD EPYC).", "Our DFT code, r²SCAN single point with band energies, 2 runs (58 atoms, 16 k-points): 20 s (bands at 14 k-points) and 51 s (bands at 63 k-points) on 16 vCPUs (AMD EPYC).", "Our DFT code, HSE06 single point with band energies (58 atoms, 8 k-points, bands at 1 k-point): 5.6 min on 32 vCPUs (AMD EPYC).", "Our DFT code, r²SCAN single point with band energies (58 atoms, 32 k-points, bands at 4 k-points): 27 s on 16 vCPUs (AMD EPYC).", "Our DFT code, r²SCAN DFPT Γ-point phonons, permittivity and Born charges with their ground state (58 atoms, 16 k-points, further k-points of its own for the field's response): 5.2 min on 16 vCPUs (AMD EPYC).", "pydefect, finite-size charge corrections, 21 runs: 3 to 8 s each on 4 vCPUs (AMD EPYC), summing to 1.7 min.", "Its runs, timed or not, include those on the perfect crystal, and any on an element, but not those behind its hull of competing phases."]}}